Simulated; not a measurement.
{"formula": "Ba2Ag2NpS5", "space_group": "C2/m", "property": "Mössbauer parameters", "of": {"nucleus": "237Np"}, "method": {"name": "r²SCAN+rVV10", "program": "dft", "known_error": "In our tests its isomer shifts missed 6 measured ones by 6 mm/s on average, of a range of 92."}, "notes": ["The parameters are for atoms at rest. They are calculated with harder PAW data than usual. Velocities are for the γ ray of 59.54 keV. The coupling is eQVzz, for the ground level's tabulated quadrupole moment Q of +3886 mb (Stone, IAEA, INDC(NDS)-0833, 2021).", "The isomer shift is against NpAl₂, from the density at the nucleus by a straight line that is fitted to the measured shifts of 6 sites. So few sites, of which only one is in a metal, make the known error itself unsure. The one of Np(VI) was missed by 16 mm/s when it was left out of the fit. We haven't compared this nucleus's calculated couplings with measured ones.", "Spin–orbit coupling is left out, which can move the gradients at and beside Np. In our tests it moved some heavy elements' by next to nothing, and Bi's in Bi₂Se₃ by over half.", "The gradients are those of the magnetic state, whose order, uneven filling of the orbitals or slight distortion can give a site a gradient or an asymmetry that the structure's symmetry forbids.", "The remaining notes are on the crystal's structure and ground state.", "A partly filled 5f shell has several states in r²SCAN, and a calculation can end in one that is up to 0.1 eV per atom above the lowest, with another gap and another ranking of the magnetic orders.", "The ground state's moments on neptunium are the spins alone, without the orbital moments that spin–orbit coupling brings. The real moments on neptunium, and their order, may be quite different, or they may vanish.", "r²SCAN puts the filled 5f levels of neptunium too high and the empty ones too low, so the real gap may be much wider than r²SCAN's.", "r²SCAN+rVV10 can choose the wrong magnetic order, or give one to a crystal that really has none."], "caution": "The crystal's structure or ground state is in some doubt; see the notes after the results.", "values": {"sites": {"Np": {"isomer_shift_mm_per_s": 1, "quadrupole_coupling_mm_per_s": null}}}, "structure": {"cell": {"a": 13.854, "b": 4.179, "c": 9.883, "beta": 118.88}, "sites": [["Ag", "4i", 0.422, 0, 0.6811], ["Ba", "4i", 0.1672, 0, 0.7224], ["Np", "2a", 0, 0, 0], ["S", "2d", 0, 0.5, 0.5], ["S", "4i", 0.1663, 0, 0.2896], ["S", "4i", 0.3911, 0, 0.0565]], "relaxed_in": "r²SCAN+rVV10", "starting_structure": "a guess, made by putting other elements into another crystal's structure, and relaxing or resizing it with learned potentials"}, "ground_state": {"method": "r²SCAN+rVV10", "program": "dft", "energy_above_hull_meV_per_atom": 0, "magnetic_order": "ferromagnetic", "kind_of_order_is_decided_in_this_method": false}, "notes_on_the_results": {"notes": ["At Np the calculation gives a quadrupole coupling eQVzz of +33.81 mm/s, from Vzz = +17.3 at 74° to its shortest bond (to S) and η = 0.72, with Vzz in 10²¹ V/m².", "No quadrupole coupling is given as a value, since the f shell may be partly filled, and this calculation can't be relied on for which of its orbitals are filled.", "No hyperfine field is given, since at Np it usually comes mostly from the 5f electrons' orbital moment, which needs spin–orbit coupling.", "The remaining notes are on the crystal's structure and ground state.", "The magnetic order is undecided, since the lowest states are too close to rank with confidence.", "The magnetic order is in doubt, since the runs that ranked the orders may have filled the orbitals differently."]}, "run_times": {"this_property": ["r²SCAN+rVV10 single point with electric field gradients (10 atoms, 144 k-points, spin-polarised, 800 eV cutoff): 2.9 min on 16 vCPUs (AMD EPYC)."]}}